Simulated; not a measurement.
{"formula": "Ti5VC6", "space_group": "C2/m", "property": "orbital make-up of the electronic states", "method": {"name": "r²SCAN, with Löwdin's projections of the states", "program": "our DFT code", "known_error": "In our tests on 61 crystals, our DFT code and VASP agreed within 0.05 eV on a centre and 1 point on a share nine times in ten, but another choice of orbitals often changes a share by 10 to 60% of itself, and typically moves a centre by 0.1 eV, or by 0.3 for an early metal's d and 0.7 for a metal's p."}, "notes": ["Our DFT code projects the states on free atoms' orbitals, made orthogonal by Löwdin's method, and our own script averages over energy, so counts and shares are approximate.", "A shell's centre is the mean energy of the middle 80% of its filled states, over all its element's atoms, and its marks are the means around their 10% and 90% points. Its count includes its share of the bonds, so a formally empty shell has one too.", "Energies are from the Fermi level, and states are counted down to −17 eV. A shell may have gaps between its marks, so its centre is a mean and needn't be a level. Weight in a distant band can pull a mark far out, and the centre too.", "Densities of states are of both spins, and are converged to about 5%, except beside narrow peaks and in dips. Those at the Fermi level are averaged over about 0.1 eV, so beside a steep edge they take in its tail.", "The rest of the states lies in shells that aren't named, such as most elements' outer s, or in no orbital, as between the atoms. Most metals' empty p shells aren't projected on, so their neighbours' counts and shares take in part of that weight."], "structure": {"cell": {"a": 5.259, "b": 9.108, "c": 5.26, "beta": 109.47}, "sites": [["Ti", "2a", 0, 0, 0], ["Ti", "4g", 0, 0.333, 0], ["Ti", "4h", 0, 0.1665, 0.5], ["V", "2d", 0, 0.5, 0.5], ["C", "4i", 0.2537, 0, 0.7474], ["C", "8j", 0.2466, 0.3356, 0.7465]], "relaxed_in": "r²SCAN", "starting_structure": "a calculated one from the Alexandria database"}, "values": {"filled_shells": {"Ti 3d": {"electrons_per_atom": 2.7, "centre_eV": null, "lower_mark_eV": null, "upper_mark_eV": -1.5}, "V 3d": {"electrons_per_atom": 3.7, "centre_eV": -3.47, "lower_mark_eV": null, "upper_mark_eV": -1.3}, "C 2p": {"electrons_per_atom": 3.3, "centre_eV": -3.51, "lower_mark_eV": -5.3, "upper_mark_eV": -1.6}}, "states_at_the_fermi_level_per_eV_per_atom": 0.22, "mean_states_per_eV_per_atom_in_ranges_from_the_fermi_level": {"−1.5 to 0 eV": 0.18, "−0.3 to 0 eV": 0.19, "0 to 0.3 eV": 0.3, "0 to 1.5 eV": 0.42}, "shares_at_the_fermi_level_percent": {"Ti 3d": 42, "C 2p": 31, "V 3d": 25, "the rest": 2}, "states_at_the_fermi_level_per_eV_per_atom_of_its_element": {"Ti 3d": 0.23, "V 3d": 0.66, "C 2p": 0.14}}, "ground_state": {"method": "r²SCAN", "program": "our DFT code", "energy_above_hull_meV_per_atom": 6, "magnetic_order": "none"}, "notes_on_the_results": {"notes": ["Part of Ti 3d lies far down, among the s bands, which pull its lower mark down to −8.8 eV, and can pull its centre too, which comes out at −3.55 eV, so neither is given as a value.", "Part of V 3d lies far down, among the s bands, which pull its lower mark down to −7.6 eV, so that isn't given as a value.", "Within 1.5 eV of the Fermi level the density of states, per eV and atom and averaged over about 0.1 eV, is highest (0.75) at +1.45 eV. Within 1.5 eV of the Fermi level it is lowest (0.12) at −0.65 eV."]}, "run_times": {"this_property": ["Our DFT code, r²SCAN single point with density of states (12 atoms, 448 k-points, 2,925-point k-mesh for the density of states): 35 s on 16 vCPUs (AMD EPYC)."]}}